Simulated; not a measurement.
{"material": "amorphous SiO₂/largely crystalline HfO₂ with an oxide layer of 50% Pr and 50% W", "family": "dipole layers between amorphous silica and largely crystalline hafnia", "design": {"dopant": "Pr", "codopant": "W", "share": 50}, "added_cations_1e14_per_cm2": {"Pr": 3.63, "W": 3.63}, "method": "Learned potentials made this structure. NEP89 quenched the two films, and PET-MAD relaxed them, and then, with every mass set to 25 u, melted the middle of the stack at 5000 K, held it at 3200 K for 4.5 ps, cooled it to 1400 K in 9 ps and then to 100 K, and relaxed it. r²SCAN in our DFT code at 500 eV (PAW, Γ point, dipole correction) then relaxed it for up to 12 steps, towards 0.12 eV/Å. Atoms tagged 0 stayed where the potentials put them, and those tagged 2 moved as one body. The undoped stacks' and crystalline oxides' values were calculated beforehand in our DFT code, with the same PAW files. A threshold shift is the vacuum step of a blank, which is the same stack with a layer of HfO₂, less this stack's. The learned potential is poor for open 4f shells, so it melted La in place of Pr, and only the DFT relaxation tells the two apart. There Pr is trivalent, with its 4f electrons held in the core, so their levels are left out of the gap.", "check_against_measurements": "This method missed its check: for six elements, differences between mean shifts were 0.32 V off, where 0.25 was allowed and predicting no change gives 0.44. That supports a large change's direction, and not its size. The other quantities are unchecked. No measured shift was compared for Pr. No measured shift was compared for W.", "limits": "There is no silicon channel, gate metal or fixed charge, and the layer was put at the interface by hand. The potentials have no explicit long-range electrostatics. PET-MAD's energies favour large dipoles more than r²SCAN's do, so it probably exaggerates differences between layers. The slab's free faces can set its gap. The melt's height is fixed by an assumed volume for each oxide, which the added thickness mostly repeats.", "note": "This is one small glass. Its step scatters from glass to glass by 0.6 to 1.2 V, depending on the layer, so only the mean of many is a prediction. A state's shares are as our DFT code divides it among the atoms, and another division would give other shares.", "caution": "Some of these results are doubtful; see the notes after them.", "zero_of_the_shifts": "The blank only adds HfO₂ to HfO₂, which should shift nothing, yet its vacuum step lies 0.26 ± 0.05 V from that of the stack with no layer, for an unknown cause. So the zero of these shifts is unsure by about that much, and those from the blank were mostly more negative than the measured ones.", "threshold_shift_of_all_cells_V": {"mean": -0.408, "standard_error": 0.081, "cells": 127, "mean_from_the_stack_with_no_layer": -0.145}, "r2SCAN": {"vacuum_step_hafnia_less_silica_eV": -1.747, "slab_gap_eV": 3.516, "highest_filled_state_shares": {"O": 0.94, "Si": 0.03, "Hf": 0.0, "Pr": 0.02, "W": 0.01}, "lowest_empty_state_shares": {"O": 0.43, "Si": 0.01, "Hf": 0.02, "Pr": 0.04, "W": 0.5}, "threshold_shift_V": 0.333, "largest_force_left_eV_per_angstrom": 0.069, "dopants": {"Pr": {"effective_coordination_number": 5.41, "oxygen_bond_angstrom": 2.403, "share_of_its_oxygens_on_Si": 0.14, "share_of_its_oxygens_on_Hf": 0.52}, "W": {"effective_coordination_number": 4.27, "oxygen_bond_angstrom": 1.812, "share_of_its_oxygens_on_Si": 0.28, "share_of_its_oxygens_on_Hf": 0.33}}, "Si_O_Si_bridges": 44, "oxygens_on_one_Si": 8, "O_O_bonds": 0}, "structure_from_the_learned_potentials": {"cell_angstrom": [10.5, 10.5, 30.0], "elements": "O O O O O Si Si O Si Si Si O Si Si O O O Si O Si Si O O Si Si Si O O O O O Si O O O O O O O O Si O O O Si O O O O O O O O Si O O O Si Si O Si Si Si O Si O Si O O O O O Hf O O O Hf O Hf O O O O O O O Hf O O O Hf Hf O O O O Hf O O O O O O Hf Hf O Hf O Hf O O Hf O O Hf Hf O O Hf O Hf O Hf O Hf O Hf O O Hf O Hf O O Hf O O O O O O O Hf Hf O O Pr O O O O O O W W O O W O Pr O O O O Pr O O Pr O W", "tags": "10101100000011110010110100110001001100111010000101011100101101001011011021122222121211221221222121211111111222211122211221121112221212122121121111111111111111111111111111", "positions_angstrom": [[9.676, 7.424, 10.505], [6.463, 9.793, 5.203], [7.066, 3.531, 11.306], [7.145, 3.904, 5.584], [5.613, 5.344, 12.498], [9.296, 0.813, 8.943], [5.062, 9.721, 6.041], [4.737, 3.018, 6.127], [2.286, 0.317, 6.121], [1.471, 7.931, 7.39], [6.609, 5.971, 8.476], [3.157, 4.156, 7.857], [1.924, 5.092, 11.905], [9.561, 5.974, 11.21], [1.204, 8.184, 9.012], [0.575, 8.829, 14.325], [5.326, 6.929, 8.102], [5.747, 4.28, 6.319], [0.432, 5.694, 12.059], [3.699, 2.698, 7.317], [0.16, 8.68, 10.167], [4.614, 2.703, 11.197], [3.79, 0.089, 5.485], [4.42, 5.608, 13.553], [8.681, 3.822, 6.152], [6.807, 9.943, 8.47], [9.818, 9.98, 9.694], [5.159, 9.064, 12.216], [4.597, 8.189, 5.931], [6.177, 4.528, 7.87], [0.676, 4.201, 8.496], [3.899, 1.84, 10.022], [8.748, 3.639, 7.772], [8.982, 10.395, 5.264], [1.899, 3.553, 12.547], [6.673, 5.873, 10.076], [1.889, 9.407, 6.832], [8.011, 6.479, 7.755], [9.745, 2.193, 9.689], [7.672, 0.778, 8.855], [2.142, 3.984, 9.134], [4.516, 2.015, 8.536], [6.066, 2.518, 13.514], [9.978, 0.842, 7.48], [9.97, 1.032, 5.864], [5.452, 10.163, 7.58], [8.366, 7.775, 5.441], [2.396, 2.501, 9.83], [2.732, 6.909, 7.137], [0.823, 9.127, 11.584], [0.962, 0.732, 5.256], [1.0, 0.759, 13.286], [4.078, 0.275, 10.451], [1.23, 9.567, 13.082], [9.45, 2.54, 5.505], [2.49, 1.681, 6.994], [6.415, 0.851, 11.506], [7.912, 9.303, 5.782], [5.479, 10.097, 11.034], [6.302, 9.299, 9.862], [9.066, 6.73, 6.496], [6.882, 5.135, 11.512], [4.341, 6.862, 6.792], [4.889, 5.607, 5.887], [6.068, 2.396, 11.938], [9.337, 5.275, 5.814], [9.731, 3.684, 9.037], [5.702, 9.825, 14.663], [0.046, 7.358, 6.826], [2.347, 5.043, 10.346], [9.351, 4.793, 10.127], [7.828, 9.237, 7.416], [9.589, 9.44, 23.257], [6.71, 4.273, 18.937], [6.781, 2.427, 20.727], [0.202, 0.69, 22.978], [6.921, 7.69, 24.348], [5.769, 2.44, 24.787], [4.33, 2.438, 23.268], [2.961, 9.432, 24.73], [9.311, 5.936, 21.07], [0.517, 5.94, 24.793], [1.086, 6.096, 17.193], [5.77, 5.943, 24.787], [6.856, 9.614, 20.489], [9.339, 2.46, 21.153], [6.922, 4.191, 24.353], [2.96, 5.935, 24.741], [4.071, 9.402, 21.07], [0.203, 4.188, 22.981], [9.587, 2.44, 23.26], [5.39, 5.957, 19.502], [2.924, 0.688, 22.782], [5.45, 4.188, 22.971], [2.961, 2.431, 24.746], [4.434, 0.649, 19.231], [9.588, 5.94, 23.256], [7.252, 1.443, 18.305], [0.518, 2.438, 24.797], [1.429, 0.705, 19.144], [1.55, 9.457, 21.07], [5.351, 5.667, 17.355], [9.301, 9.38, 21.152], [5.313, 2.546, 19.181], [0.089, 5.808, 18.911], [9.4, 0.699, 19.377], [2.703, 7.761, 20.597], [5.451, 7.686, 22.962], [4.332, 5.936, 23.267], [2.927, 7.676, 22.782], [8.208, 2.444, 24.725], [8.108, 7.606, 20.627], [9.586, 7.701, 19.167], [4.018, 5.958, 21.132], [1.67, 7.686, 24.367], [1.668, 4.185, 24.373], [8.177, 4.19, 22.768], [8.554, 5.859, 17.622], [8.021, 4.212, 20.638], [8.177, 0.694, 22.768], [6.918, 0.691, 24.351], [1.516, 3.929, 18.874], [5.356, 9.289, 19.197], [8.209, 9.441, 24.718], [2.672, 4.217, 20.658], [6.127, 9.578, 17.41], [7.924, 0.791, 20.753], [2.925, 4.178, 22.789], [0.519, 9.438, 24.794], [4.334, 9.436, 23.259], [4.08, 2.473, 21.001], [1.67, 0.686, 24.369], [4.633, 2.644, 17.262], [0.205, 7.691, 22.973], [0.24, 2.432, 19.517], [5.77, 9.44, 24.781], [8.209, 5.944, 24.72], [4.167, 7.618, 19.136], [8.18, 7.688, 22.766], [7.125, 6.275, 15.525], [9.507, 4.106, 19.254], [5.448, 0.69, 22.966], [2.845, 0.687, 20.652], [0.191, 9.506, 19.582], [8.23, 5.841, 12.131], [7.315, 3.508, 16.18], [7.722, 8.246, 16.811], [1.64, 8.319, 18.81], [1.515, 2.883, 15.331], [3.018, 5.913, 12.736], [9.702, 9.75, 17.393], [4.104, 4.291, 19.214], [2.856, 9.484, 13.089], [7.08, 5.104, 16.868], [4.376, 8.874, 14.016], [3.568, 1.558, 14.127], [4.789, 7.109, 14.154], [2.004, 2.209, 13.808], [8.108, 0.648, 15.78], [3.115, 4.373, 16.89], [1.537, 6.019, 20.388], [3.366, 8.892, 15.541], [6.808, 5.912, 20.94], [10.004, 2.194, 17.344], [1.36, 8.272, 16.465], [6.767, 7.544, 19.006], [1.583, 2.47, 21.007], [5.836, 1.633, 15.502], [4.098, 4.61, 14.751], [8.782, 0.937, 17.388]]}, "structure_after_r2SCAN": {"cell_angstrom": [10.5, 10.5, 30.0], "elements": "O O O O O Si Si O Si Si Si O Si Si O O O Si O Si Si O O Si Si Si O O O O O Si O O O O O O O O Si O O O Si O O O O O O O O Si O O O Si Si O Si Si Si O Si O Si O O O O O Hf O O O Hf O Hf O O O O O O O Hf O O O Hf Hf O O O O Hf O O O O O O Hf Hf O Hf O Hf O O Hf O O Hf Hf O O Hf O Hf O Hf O Hf O Hf O O Hf O Hf O O Hf O O O O O O O Hf Hf O O Pr O O O O O O W W O O W O Pr O O O O Pr O O Pr O W", "tags": "10101100000011110010110100110001001100111010000101011100101101001011011021122222121211221221222121211111111222211122211221121112221212122121121111111111111111111111111111", "positions_angstrom": [[9.727, 7.5, 10.573], [6.463, 9.793, 5.203], [7.1, 3.564, 11.229], [7.145, 3.904, 5.584], [5.655, 5.388, 12.435], [9.28, 0.841, 8.937], [5.062, 9.721, 6.041], [4.737, 3.018, 6.127], [2.286, 0.317, 6.121], [1.471, 7.931, 7.39], [6.609, 5.971, 8.476], [3.157, 4.156, 7.857], [1.993, 5.215, 11.834], [9.606, 6.021, 11.21], [1.204, 8.214, 9.003], [0.534, 9.075, 14.204], [5.326, 6.929, 8.102], [5.747, 4.28, 6.319], [0.483, 5.74, 12.046], [3.699, 2.698, 7.317], [0.189, 8.75, 10.163], [4.636, 2.735, 11.185], [3.79, 0.089, 5.485], [4.449, 5.757, 13.426], [8.681, 3.822, 6.152], [6.807, 9.943, 8.47], [9.789, 10.002, 9.681], [5.184, 9.095, 12.175], [4.597, 8.189, 5.931], [6.177, 4.528, 7.87], [0.676, 4.201, 8.496], [3.904, 1.871, 10.024], [8.748, 3.639, 7.772], [8.982, 10.395, 5.264], [2.059, 3.7, 12.503], [6.722, 5.92, 10.065], [1.889, 9.407, 6.832], [8.011, 6.479, 7.755], [9.728, 2.218, 9.693], [7.657, 0.797, 8.829], [2.143, 4.002, 9.123], [4.516, 2.015, 8.536], [6.155, 2.598, 13.454], [9.978, 0.842, 7.48], [9.97, 1.032, 5.864], [5.452, 10.163, 7.58], [8.366, 7.775, 5.441], [2.403, 2.536, 9.844], [2.732, 6.909, 7.137], [0.92, 9.3, 11.508], [0.962, 0.732, 5.256], [1.123, 0.97, 13.224], [4.08, 0.306, 10.448], [1.292, 9.778, 13.002], [9.45, 2.54, 5.505], [2.49, 1.681, 6.994], [6.432, 0.888, 11.458], [7.912, 9.303, 5.782], [5.49, 10.139, 11.002], [6.31, 9.305, 9.858], [9.066, 6.73, 6.496], [6.938, 5.162, 11.482], [4.341, 6.862, 6.792], [4.889, 5.607, 5.887], [6.11, 2.437, 11.892], [9.337, 5.275, 5.814], [9.728, 3.708, 9.039], [5.723, 9.992, 14.596], [0.046, 7.358, 6.826], [2.363, 5.12, 10.27], [9.384, 4.86, 10.102], [7.828, 9.237, 7.416], [9.639, 9.854, 23.035], [6.75, 4.68, 18.729], [6.843, 2.828, 20.51], [0.251, 1.104, 22.756], [6.97, 8.104, 24.126], [5.819, 2.854, 24.565], [4.379, 2.852, 23.046], [3.011, 9.846, 24.508], [9.362, 6.352, 20.834], [0.566, 6.354, 24.571], [1.127, 6.429, 17.008], [5.819, 6.357, 24.565], [6.924, 10.017, 20.283], [9.393, 2.848, 20.938], [6.971, 4.605, 24.131], [3.009, 6.349, 24.519], [4.133, 9.806, 20.857], [0.252, 4.602, 22.759], [9.636, 2.854, 23.038], [5.427, 6.37, 19.281], [2.974, 1.102, 22.56], [5.499, 4.602, 22.75], [3.01, 2.844, 24.524], [4.506, 1.051, 19.046], [9.637, 6.354, 23.034], [7.348, 1.896, 18.046], [0.567, 2.851, 24.575], [1.498, 1.103, 18.936], [1.608, 9.873, 20.87], [5.375, 6.029, 17.13], [9.366, 9.785, 20.936], [5.356, 2.967, 18.987], [0.115, 6.186, 18.719], [9.457, 1.089, 19.147], [2.76, 8.165, 20.38], [5.5, 8.1, 22.74], [4.382, 6.35, 23.045], [2.976, 8.09, 22.56], [8.258, 2.858, 24.503], [8.154, 8.023, 20.407], [9.599, 8.127, 18.92], [4.07, 6.37, 20.912], [1.719, 8.099, 24.145], [1.717, 4.599, 24.151], [8.227, 4.604, 22.546], [8.595, 6.228, 17.475], [8.061, 4.618, 20.419], [8.226, 1.108, 22.546], [6.968, 1.105, 24.129], [1.555, 4.324, 18.678], [5.433, 9.707, 18.977], [8.258, 9.855, 24.496], [2.709, 4.631, 20.448], [6.29, 10.069, 17.24], [7.99, 1.203, 20.533], [2.974, 4.592, 22.567], [0.568, 9.852, 24.572], [4.384, 9.85, 23.037], [4.135, 2.893, 20.793], [1.719, 1.1, 24.147], [4.657, 2.968, 17.102], [0.255, 8.105, 22.751], [0.296, 2.822, 19.309], [5.819, 9.854, 24.559], [8.259, 6.358, 24.498], [4.234, 8.04, 18.927], [8.229, 8.102, 22.544], [7.241, 6.699, 15.369], [9.554, 4.485, 19.064], [5.497, 1.104, 22.744], [2.908, 1.091, 20.439], [0.258, 9.913, 19.386], [8.279, 5.85, 12.13], [7.289, 3.9, 15.953], [7.878, 8.582, 16.709], [1.679, 8.687, 18.645], [1.642, 3.066, 15.314], [3.086, 6.123, 12.572], [9.787, 10.135, 17.16], [4.141, 4.702, 19.003], [2.91, 9.633, 13.091], [7.113, 5.484, 16.67], [4.44, 8.981, 13.963], [3.686, 1.694, 14.132], [4.88, 7.215, 14.065], [2.146, 2.391, 13.792], [8.234, 1.078, 15.526], [3.136, 4.68, 16.721], [1.582, 6.417, 20.193], [3.443, 8.927, 15.511], [6.855, 6.325, 20.718], [10.093, 2.593, 17.131], [1.366, 8.586, 16.302], [6.81, 7.952, 18.786], [1.634, 2.871, 20.8], [5.904, 1.795, 15.481], [4.043, 4.753, 14.588], [8.869, 1.336, 17.149]]}, "notes_on_the_results": {"known_limit": "Where our DFT code holds a lanthanide's 4f shell in the core, it uses pslibrary's PAW files with an added f projector. That projector was set by agreement with VASP, so a repeat in VASP isn't wholly independent. "}, "run_times": ["melt and quench of 2 cells with the learned potential PET-MAD, 64 runs (170 atoms): 2,576 to 5,684 s each on 4 vCPUs (AMD EPYC, Intel Xeon).", "r²SCAN relaxation in our DFT code, 128 runs (170 atoms): 158 to 1,750 s each on 16 vCPUs (AMD EPYC, Intel Xeon).", "HSE06 single point in our DFT code, 4 runs (170 atoms): 580 to 999 s each on 16 vCPUs (AMD EPYC, Intel Xeon)."]}